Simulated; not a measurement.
{"series": "The resistance of grain boundaries in CoSi (B20): twins by 180° on planes through [11-2]", "what_changes": "twice the plane's angle to (1-10). A member keeps its usual name, which may be another description of the same boundary.", "about": "These values are gathered from the members' own records, and the series may have further members that aren't given here. A pair of members is compared in the methods that have both. The methods disagree on it if two put it in opposite orders, each by more than any stated margin, and it's otherwise too close to tell if one is within that margin. Signs are counted likewise. A percentage is null where the mean size is within the margin. Agreement between methods doesn't show that they're right.", "quantities": [{"quantity": "the specific resistance at 300 K, in fΩ m²", "methods_and_checks": ["Landauer transmission from plane-wave DFT, in r²SCAN, PBEsol and LDA, across one flat, ordered boundary that r²SCAN relaxed from potentials' proposals. The resistance leaves out the perfect crystals' ballistic one. We found no usable measurement of the resistance of a boundary or fault in such a compound. On elemental metals' clean boundaries this method missed its lab check, as in earlier studies, since real polycrystals resisted up to several times as much."], "members": [{"member": "Σ11 (113) twin boundary, at 63.0°", "note": "In r²SCAN, PBEsol and LDA: a crystal has few channels. In r²SCAN: the program warned of cutoff below recommended. In PBEsol and LDA: the program warned of lost moment.", "r²SCAN": 49.1, "PBEsol": 33.2, "LDA": 32.3}, {"member": "Σ5 (201) twin boundary, at 101.5°", "note": "In r²SCAN, PBEsol and LDA: a crystal has few channels. In r²SCAN: the program warned of cutoff below recommended. In PBEsol and LDA: the program warned of lost moment.", "r²SCAN": 194.0, "PBEsol": 36.5, "LDA": 35.0}, {"member": "Σ7 (312) twin boundary, at 135.6°", "note": "In r²SCAN, PBEsol and LDA: a crystal has few channels. In r²SCAN: the program warned of cutoff below recommended. In PBEsol and LDA: the program warned of lost moment.", "r²SCAN": 59.2, "PBEsol": 32.3, "LDA": 31.1}, {"member": "Σ3 (111) twin boundary, at 180.0°", "note": "In r²SCAN, PBEsol and LDA: a crystal has few channels. In r²SCAN, PBEsol and LDA: the program warned of cutoff below recommended. In PBEsol and LDA: the program warned of lost moment. In the transmission's longer slab r²SCAN leaves a force of 0.11 eV/Å on a relaxed atom.", "r²SCAN": 97.4, "PBEsol": 25.2, "LDA": 22.3}], "agreement": {"margin": 0.02, "all methods": {"on_each_member's_sign": {"agree": 4, "disagree": 0}, "on_each_pair's_order": {"agree": 3, "disagree": 3}}, "PBEsol against r²SCAN": {"on_each_member's_sign": {"agree": 4, "disagree": 0}, "on_each_pair's_order": {"agree": 3, "disagree": 3}, "mean_difference": -68.1, "mean_absolute_difference_as_percent_of_the_mean_size": 68.2, "mean_absolute_difference_in_changes_between_members_as_percent_of_their_mean_size": 99.4}, "LDA against r²SCAN": {"on_each_member's_sign": {"agree": 4, "disagree": 0}, "on_each_pair's_order": {"agree": 3, "disagree": 3}, "mean_difference": -69.8, "mean_absolute_difference_as_percent_of_the_mean_size": 69.8, "mean_absolute_difference_in_changes_between_members_as_percent_of_their_mean_size": 100.1}}}]}